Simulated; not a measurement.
{"material": "amorphous H₅₀Si₅₀ at 1.932 g/cm³", "family": "covalent amorphous films", "design": {"base": "Si", "second": "H", "second_percent": 50, "third": null, "third_percent": 0, "fourth": null, "fourth_percent": 0, "packing": 96}, "nominal_atomic_percent": {"H": 50.0, "Si": 50.0}, "method": "One cell of this glass, which learned potentials quenched from the melt and DFT then relaxed. One cell's values scatter about the glass's. Springs hindered gas molecules from forming while it was hot, and where there is Si they also hinder any O from bonding to C or H. The density is an input. So fast a quench leaves far more dangling bonds than a real film has, and the composition may really crystallise or unmix. VASP then calculated the cells in r²SCAN+rVV10 at one k-point, without spin. A cell counts as relaxed if no force is over 0.15 eV/Å. A learned potential proposes how the ions follow a strain or a field, and directions in which it slides are pinned. That can leave one cell's modulus a fifth too high. The moduli are Voigt's averages, an upper bound. Neighbours are counted within 0.4 Å of the sum of their covalent radii but not across four-membered rings, and their means are over the atoms other than hydrogen. The mean bond length averages each kind of bond's median, and leaves out bonds to hydrogen. The formation energy is from the elements' crystals and molecules, whose runs had their own cutoff and k-meshes, with no correction. The electrons' responses are plain r²SCAN's. The spectrum is of independent electrons on a finer mesh, with the empty bands raised by HSE06's shift. The index is at 633 nm, from ε∞ in a finite field, with that spectrum's dispersion. A defect's absorption can pull a cell's index below √ε∞.", "check_against_measurements": {"summary": "Against measurements on deposited films, at their measured densities, this method's mean error, and its root-mean-square error in a change, were: Young's modulus 15% high and 31% (9 cases, and 4 with no value); index 31% high and 76% (10 cases, and 7 with no value); dielectric constant κ 4% low and 23% (13 cases, and 1 with no value). Over amorphous materials of all sorts, they were 1% high and 2% for 50 bond lengths, and 1% high and 13% for 53 coordination numbers. The index did no better than predicting no change. No formation energy or thermal conductivity was compared.", "properties": {"Young's modulus": {"bar": "missed, with an error in a change of 31%, against a bar of 22% and 143% for predicting no change", "least_change_taken_as_resolved": "37%"}, "dielectric constant κ": {"bar": "missed, with an error in a change of 23%, against a bar of 15% and 40% for predicting no change", "least_change_taken_as_resolved": "27%"}, "mean bond length": {"bar": "missed, with an error in a change of 2.7% among films, against a bar of 2% and 22% for predicting no change", "least_change_taken_as_resolved": "4%"}, "mean coordination number": {"bar": "missed, with an error in a change of 13% (15% among films), against a bar of 10% and 69% for predicting no change", "least_change_taken_as_resolved": "17%"}}, "failed": {"refractive index": "an error in a change of 76%, against a bar of 3.5% and 18% for predicting no change"}}, "atoms_in_the_cell": {"H": 76, "Si": 76}, "density_g_per_cm3": 1.932, "youngs_modulus_gpa": 63.72, "mean_coordination": 3.987, "mean_bond_length_angstrom": 2.317, "formation_energy_ev_per_atom": 0.175, "pressure_gpa": 4.607, "static_dielectric_constant": 9.37, "refractive_index": 3.096, "bulk_modulus_gpa": 49.819, "shear_modulus_gpa": 24.758, "electronic_dielectric_constant": 7.765, "hse06_gap_between_levels_at_gamma_ev": 1.367, "failures": [], "structure_from_the_learned_potential": {"cubic_cell_side_angstrom": 12.386, "positions_angstrom": {"H": [[12.221, 4.697, 3.534], [8.756, 3.782, 3.073], [5.218, 0.394, 5.104], [7.889, 5.312, 4.87], [3.939, 5.354, 12.04], [9.761, 5.716, 5.57], [0.824, 7.183, 4.567], [1.56, 1.764, 0.581], [8.286, 2.044, 1.553], [2.837, 11.498, 1.285], [12.272, 5.961, 1.058], [8.281, 7.8, 9.343], [4.328, 6.15, 3.838], [9.162, 2.839, 7.534], [7.724, 9.198, 1.254], [3.358, 7.569, 11.356], [7.522, 1.411, 8.51], [6.605, 3.746, 11.177], [2.37, 9.173, 1.305], [2.122, 7.989, 2.972], [7.889, 3.43, 5.48], [5.949, 2.244, 1.911], [0.32, 10.19, 3.859], [10.824, 5.846, 3.19], [1.707, 0.148, 11.489], [7.006, 4.516, 1.139], [4.636, 3.806, 8.009], [8.387, 9.825, 9.589], [2.51, 4.1, 0.777], [11.706, 8.675, 1.841], [7.886, 10.204, 6.585], [11.433, 4.265, 1.41], [9.497, 8.571, 5.914], [4.405, 4.372, 10.177], [0.866, 10.672, 0.294], [12.289, 2.545, 2.791], [7.895, 0.246, 0.241], [10.762, 3.262, 4.701], [7.079, 0.204, 2.053], [2.447, 3.284, 11.101], [4.425, 6.17, 9.519], [7.921, 8.428, 11.259], [10.273, 6.79, 7.662], [9.835, 8.827, 10.87], [1.811, 5.517, 12.099], [2.822, 6.843, 1.195], [7.265, 4.626, 9.086], [4.745, 10.332, 0.985], [12.227, 0.192, 0.18], [10.151, 8.93, 8.442], [4.648, 1.412, 7.197], [10.944, 0.674, 1.874], [2.315, 4.373, 8.872], [3.594, 1.119, 0.94], [9.716, 2.473, 12.062], [2.835, 2.78, 7.23], [4.303, 1.257, 3.196], [9.31, 4.706, 0.265], [1.511, 8.608, 11.91], [4.492, 3.341, 12.353], [11.13, 9.754, 0.257], [10.478, 6.675, 12.007], [6.912, 6.285, 10.815], [6.805, 1.717, 6.6], [5.573, 0.244, 0.624], [10.948, 11.86, 3.77], [2.944, 9.074, 10.16], [10.095, 0.01, 12.029], [6.375, 11.984, 7.491], [9.817, 4.539, 8.357], [9.073, 5.673, 10.28], [1.29, 6.371, 2.672], [5.872, 9.252, 11.662], [8.314, 4.982, 6.973], [11.664, 10.871, 1.685], [4.521, 0.358, 11.309]], "Si": [[12.233, 7.804, 5.487], [2.127, 10.426, 6.661], [6.264, 10.191, 3.785], [1.249, 5.091, 3.402], [11.67, 2.769, 5.788], [0.777, 8.697, 7.375], [3.926, 3.239, 10.985], [1.028, 5.118, 8.781], [0.203, 1.618, 12.385], [7.846, 11.588, 2.988], [7.753, 6.265, 3.745], [3.144, 1.497, 2.294], [0.507, 7.956, 11.043], [1.528, 0.182, 3.29], [9.191, 2.382, 10.661], [4.579, 4.649, 3.19], [2.69, 3.774, 2.199], [5.785, 7.403, 1.007], [3.667, 6.308, 6.589], [8.844, 10.161, 1.472], [2.653, 10.821, 4.417], [9.347, 6.181, 0.443], [8.098, 8.75, 6.392], [1.76, 1.08, 8.684], [6.729, 8.12, 4.67], [3.246, 8.836, 3.417], [3.3, 10.373, 10.765], [11.779, 12.05, 2.549], [4.807, 11.349, 5.162], [11.129, 9.447, 11.21], [7.684, 0.011, 8.066], [5.053, 9.338, 2.046], [1.571, 11.789, 10.206], [3.813, 6.745, 0.1], [9.291, 2.462, 2.64], [7.753, 11.09, 10.02], [6.536, 1.345, 0.872], [7.338, 7.649, 8.214], [6.38, 5.459, 2.107], [3.777, 7.238, 8.707], [11.377, 2.81, 1.646], [10.75, 1.067, 9.488], [4.331, 10.748, 7.379], [11.453, 9.717, 4.531], [4.955, 1.317, 10.262], [1.995, 5.064, 5.562], [0.09, 4.685, 6.755], [11.143, 11.18, 6.318], [8.852, 11.601, 12.031], [6.999, 2.262, 5.237], [11.673, 11.25, 9.889], [11.298, 9.826, 8.122], [10.846, 6.251, 6.407], [8.614, 0.901, 4.271], [1.523, 7.361, 9.06], [0.246, 2.241, 10.168], [5.618, 10.139, 10.497], [10.253, 1.851, 7.341], [5.353, 8.916, 8.558], [0.383, 5.893, 12.061], [1.091, 1.447, 5.163], [7.158, 5.365, 7.801], [7.473, 7.169, 11.873], [9.726, 6.695, 2.674], [4.067, 0.575, 8.27], [12.021, 4.457, 10.444], [9.818, 4.479, 9.825], [4.955, 3.289, 4.987], [0.802, 12.329, 6.875], [6.912, 2.287, 11.141], [5.195, 4.611, 6.886], [9.277, 0.083, 6.335], [4.496, 7.517, 4.858], [2.306, 10.385, 0.468], [10.446, 8.882, 2.606], [2.798, 2.895, 5.747]]}}, "structure_relaxed_by_dft": {"cubic_cell_side_angstrom": 12.386, "positions_angstrom": {"H": [[12.194, 4.752, 3.607], [9.091, 4.006, 3.371], [5.092, 0.509, 5.384], [7.716, 5.596, 4.994], [4.067, 5.44, 11.847], [9.752, 5.689, 5.583], [0.831, 7.216, 4.565], [1.495, 1.625, 0.582], [8.366, 2.554, 1.66], [2.805, 11.472, 1.141], [0.204, 5.922, 1.029], [8.414, 7.645, 9.262], [4.013, 5.995, 3.73], [9.169, 2.839, 7.54], [7.767, 9.152, 1.422], [3.404, 7.674, 11.258], [7.51, 1.406, 8.509], [6.635, 3.528, 11.456], [2.412, 9.105, 1.198], [2.271, 7.933, 2.995], [7.872, 3.535, 5.29], [6.085, 2.277, 2.146], [0.377, 10.2, 3.844], [10.721, 5.874, 3.3], [1.697, 0.116, 11.57], [7.056, 4.652, 1.187], [4.595, 3.916, 7.857], [8.365, 9.723, 9.301], [2.308, 4.162, 0.703], [11.787, 8.677, 1.939], [8.046, 10.198, 6.794], [11.585, 4.312, 1.4], [9.557, 8.581, 5.862], [4.484, 4.056, 10.18], [0.821, 10.568, 0.229], [0.006, 2.549, 2.815], [7.152, 11.745, 0.058], [10.801, 3.212, 4.808], [7.619, 0.493, 1.769], [2.515, 3.106, 11.218], [4.355, 5.873, 9.484], [7.957, 8.476, 11.222], [10.306, 6.765, 7.695], [9.871, 8.735, 10.653], [1.913, 5.503, 11.708], [2.823, 6.779, 1.059], [7.206, 4.513, 9.03], [4.695, 10.341, 0.872], [12.026, 0.182, 0.13], [10.16, 8.966, 8.381], [4.794, 1.858, 7.753], [10.837, 0.712, 1.908], [2.286, 4.308, 8.955], [3.495, 1.13, 0.888], [9.76, 2.451, 12.129], [2.871, 2.748, 7.2], [4.177, 1.358, 3.164], [9.311, 4.75, 0.351], [1.54, 8.554, 11.844], [4.505, 3.465, 0.146], [10.993, 9.449, 0.249], [10.564, 6.71, 12.15], [6.948, 6.29, 10.838], [6.828, 1.886, 6.6], [5.439, 0.163, 1.159], [10.933, 11.871, 3.79], [2.817, 9.123, 9.865], [9.368, 0.226, 12.185], [6.27, 12.056, 7.381], [9.78, 4.497, 8.414], [8.995, 5.596, 10.374], [1.27, 6.421, 2.691], [5.888, 9.357, 11.615], [8.382, 4.775, 6.946], [11.63, 10.887, 1.657], [4.644, 0.081, 11.528]], "Si": [[12.22, 7.808, 5.485], [2.168, 10.427, 6.664], [6.267, 10.458, 3.625], [1.228, 5.129, 3.411], [11.731, 2.75, 5.885], [0.795, 8.698, 7.359], [4.0, 3.08, 11.185], [1.013, 5.074, 8.799], [0.124, 1.587, 0.012], [8.009, 11.698, 2.866], [7.614, 6.45, 3.778], [3.015, 1.538, 2.233], [0.525, 7.92, 10.974], [1.461, 0.197, 3.27], [9.184, 2.302, 10.755], [4.468, 4.715, 3.091], [2.581, 3.804, 2.108], [5.786, 7.484, 0.948], [3.758, 6.375, 6.438], [8.925, 10.1, 1.428], [2.62, 10.871, 4.38], [9.367, 6.23, 0.508], [8.169, 8.779, 6.374], [1.855, 1.242, 8.764], [6.72, 8.403, 4.648], [3.31, 8.89, 3.424], [3.235, 10.334, 10.61], [11.706, 12.073, 2.531], [4.806, 11.459, 5.127], [11.109, 9.357, 11.17], [7.603, 0.033, 7.944], [5.05, 9.413, 1.978], [1.573, 11.885, 10.211], [3.84, 6.798, 12.365], [9.401, 2.695, 2.735], [7.699, 10.959, 9.779], [6.411, 1.273, 1.095], [7.446, 7.514, 8.142], [6.316, 5.56, 2.109], [3.803, 6.994, 8.677], [11.469, 2.865, 1.685], [10.727, 1.028, 9.539], [4.437, 9.998, 6.886], [11.521, 9.779, 4.572], [4.942, 1.108, 10.486], [2.049, 5.093, 5.541], [0.142, 4.714, 6.749], [11.222, 11.255, 6.363], [8.52, 11.418, 11.921], [6.993, 2.334, 5.195], [11.698, 11.244, 9.96], [11.335, 9.846, 8.136], [10.846, 6.243, 6.411], [8.658, 1.017, 4.232], [1.558, 7.318, 9.006], [0.218, 2.238, 10.188], [5.557, 10.093, 10.363], [10.25, 1.831, 7.387], [5.415, 8.656, 8.581], [0.489, 5.857, 11.971], [1.138, 1.454, 5.174], [7.216, 5.239, 7.721], [7.517, 7.218, 11.861], [9.662, 6.761, 2.759], [4.135, 0.642, 8.349], [11.96, 4.437, 10.452], [9.746, 4.42, 9.883], [4.946, 3.302, 4.855], [0.935, 0.007, 6.952], [6.916, 2.06, 11.315], [5.234, 4.656, 6.731], [9.285, 0.097, 6.286], [4.489, 8.235, 5.318], [2.279, 10.32, 0.364], [10.506, 8.91, 2.677], [2.844, 2.907, 5.719]]}}, "run_times": ["melt and quenches on learned NEPs in LAMMPS, and an anneal on PET-MAD-S 1.6, 6 runs (152 atoms): 6,860 to 9,334 s each on 4 vCPUs (AMD EPYC).", "r²SCAN+rVV10 relaxation in VASP, 6 runs (152 atoms): 348 to 968 s each on 16 vCPUs (AMD EPYC, Intel Xeon).", "r²SCAN response to a field in VASP, 4 runs (152 atoms): 1,072 to 1,375 s each on 16 vCPUs (AMD EPYC).", "r²SCAN+rVV10 force constants in VASP, 4 runs (152 atoms): 398 to 663 s each on 16 vCPUs (AMD EPYC, Intel Xeon).", "r²SCAN+rVV10 elastic constants in VASP, 6 runs (152 atoms): 464 to 1,083 s each on 16 vCPUs (AMD EPYC, Intel Xeon).", "HSE06 levels in VASP, 4 runs (152 atoms): 40 to 1,863 s each on 16 vCPUs (AMD EPYC, Intel Xeon).", "r²SCAN optical spectrum in VASP, 4 runs (152 atoms): 313 to 426 s each on 16 vCPUs (AMD EPYC, Intel Xeon)."]}